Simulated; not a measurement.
{"material": "amorphous Sc₀.₉Al₀.₁O₁.₅ on Si", "family": "amorphous insulators on silicon, germanium and other cubic channels", "design": {"channel": "Si", "host": "Sc", "guest": "Al", "share": 0.1, "nitrogen": 0}, "what": "one periodic stack of amorphous Sc₀.₉Al₀.₁O₁.₅ and Si(001), with two interfaces", "formula": "Al5Sc43O88Si88", "method": "A stack is periodic, with two abrupt interfaces on Si(001), and has no native oxide, interlayer, hydrogen or fixed charge. The insulator has just enough extra anions to take the electrons of the faces' cut bonds. The insulator was melted and quenched between the faces by the learned potential PET-MAD, with every mass set to 25 u, under restraints that keep the channel whole, its back bonds free of anions, the anions apart and the film unpolarised. Then r²SCAN relaxed it for up to about eight steps at one k-point, with the channel's inner planes held, and lined up the two sides by the potentials at their atoms. The insulator's edges are medians over 6 cells of the glass alone, which PET-MAD quenched and r²SCAN relaxed. They are from PBE0 with 1/ε∞ of exact exchange, in one snapshot of PET-MAD's zero-point and 300 K vibrations. The channel's edges are HSE06's at r²SCAN's lattice, with the valence edge raised as spin–orbit coupling raises r²SCAN's. The code is our DFT code, but for the channel's lattice and spin–orbit shift and the glass's ε∞, which are VASP's.", "check_against_measurements": {"summary": "This method failed its check, against internal photoemission from one group on 12 channels and photoemission from seven groups on silicon. Between channels, a change in the insulator's conduction edge over the channel's valence edge was 0.68 eV off (root mean square), where 0.5 was allowed and predicting no change gives 0.70. A change of insulator was 0.69 eV off for electrons, against 0.64, and 0.87 for holes, against 0.92. Without silica, both were about twice as far off as predicting no change. Against internal photoemission, the conduction edges of insulators other than silica lay 0.5 eV too low on silicon, on average, and 0.5 eV too high on germanium. Barriers for holes were 0.7 eV too high on average, and Al₂O₃'s and HfO₂'s on silicon 0.9 to 2.3 eV too high. Nine of the alloy channels weren't compared, SiGe among them. The channel's gap, which the barrier for electrons subtracts, is unchecked, as are the density, the permittivity and the bonds.", "properties": {}}, "caveats": ["The potential feels no long-range field, and it sets where the ions near the interface end up, and so the interface's dipole. Melting eight pairs again in r²SCAN moved their mean barriers by up to 0.7 eV, and the standard errors leave that out.", "A stack has a gap if r²SCAN gives it over 0.3 eV at its one k-point. The others are averaged in, and the mean is unsound if they are the majority.", "By our own rule, a cell is partly crystallised if its cations' strongest Bragg peak is over half a perfect crystal's. Glassy ones have 0.15 to 0.4 of it, and some lie between.", "The hybrid's gaps of these glasses can miss those of real films by about 2 eV either way. Silica's is 9.9 eV against a measured 8.9 (Afanas'ev and Stesmans, 2000)."], "against_photoemission": "This very pair wasn't compared. In the check's Sc₂O₃ on Si, the insulator's conduction edge over the channel's valence edge is 0.33 eV below one group's measured value, and the barrier for holes is 0.51 eV above what follows from that group's gap of the insulator. This design may miss by another amount.", "this_stack": {"electron_barrier_ev": 1.777, "hole_barrier_ev": 3.065, "r2scan_gap_at_one_k_point_ev": 0.917}, "mean_of_all_stacks": {"electron_barrier_ev": 1.549, "hole_barrier_ev": 3.294, "percent_with_a_gap": 100.0}, "partly_crystallised": false, "strongest_bragg_peak_of_the_cations": 0.293, "mean_atom_of_the_channel_faces": {"bonds_to_insulator_anions": 1.938, "bonds_to_insulator_cations": 0.062, "bonds_along_the_face": 0.0, "share_with_under_four_bonds": 0.062}, "largest_force_left_ev_angstrom": 0.132, "quench_ps": 13.8, "structure_from_learned_potential": {"lattice_angstrom": [[10.88, 0.0, 0.0], [0.0, 10.88, 0.0], [0.0, 0.0, 30.991]], "sites_fractional": [["Si", 0.0245, 0.0288, 0.4487], ["Si", 0.2482, 0.2238, 0.4376], ["Si", 0.0496, 0.4985, 0.4345], ["Si", 0.2357, 0.7304, 0.4421], ["Si", 0.5239, 0.0206, 0.4384], ["Si", 0.728, 0.234, 0.4426], ["Si", 0.5245, 0.5232, 0.4404], ["Si", 0.7495, 0.7132, 0.4391], ["Si", 0.15, 0.365, 0.3906], ["Si", 0.3823, 0.1169, 0.3927], ["Si", 0.1249, 0.8793, 0.4012], ["Si", 0.3794, 0.6284, 0.3967], ["Si", 0.6256, 0.3756, 0.3968], ["Si", 0.879, 0.1271, 0.4007], ["Si", 0.6369, 0.8692, 0.3993], ["Si", 0.8864, 0.6066, 0.3942], ["Si", 0.0001, 0.2495, 0.3526], ["Si", 0.2473, 0.9954, 0.352], ["Si", 0.0015, 0.7524, 0.3536], ["Si", 0.2603, 0.5054, 0.3499], ["Si", 0.5009, 0.2531, 0.3513], ["Si", 0.7552, 0.0011, 0.3539], ["Si", 0.5034, 0.7548, 0.3528], ["Si", 0.7506, 0.495, 0.3508], ["Si", 0.125, 0.125, 0.3072], ["Si", 0.375, 0.375, 0.3072], ["Si", 0.125, 0.625, 0.3072], ["Si", 0.375, 0.875, 0.3072], ["Si", 0.625, 0.125, 0.3072], ["Si", 0.875, 0.375, 0.3072], ["Si", 0.625, 0.625, 0.3072], ["Si", 0.875, 0.875, 0.3072], ["Si", 0.0, 0.0, 0.2633], ["Si", 0.25, 0.25, 0.2633], ["Si", 0.0, 0.5, 0.2633], ["Si", 0.25, 0.75, 0.2633], ["Si", 0.5, 0.0, 0.2633], ["Si", 0.75, 0.25, 0.2633], ["Si", 0.5, 0.5, 0.2633], ["Si", 0.75, 0.75, 0.2633], ["Si", 0.125, 0.375, 0.2194], ["Si", 0.375, 0.125, 0.2194], ["Si", 0.125, 0.875, 0.2194], ["Si", 0.375, 0.625, 0.2194], ["Si", 0.625, 0.375, 0.2194], ["Si", 0.875, 0.125, 0.2194], ["Si", 0.625, 0.875, 0.2194], ["Si", 0.875, 0.625, 0.2194], ["Si", 0.0, 0.25, 0.1755], ["Si", 0.25, 0.0, 0.1755], ["Si", 0.0, 0.75, 0.1755], ["Si", 0.25, 0.5, 0.1755], ["Si", 0.5, 0.25, 0.1755], ["Si", 0.75, 0.0, 0.1755], ["Si", 0.5, 0.75, 0.1755], ["Si", 0.75, 0.5, 0.1755], ["Si", 0.125, 0.125, 0.1316], ["Si", 0.375, 0.375, 0.1316], ["Si", 0.125, 0.625, 0.1316], ["Si", 0.375, 0.875, 0.1316], ["Si", 0.625, 0.125, 0.1316], ["Si", 0.875, 0.375, 0.1316], ["Si", 0.625, 0.625, 0.1316], ["Si", 0.875, 0.875, 0.1316], ["Si", 0.001, 0.0058, 0.0869], ["Si", 0.2484, 0.2502, 0.0859], ["Si", 0.005, 0.5012, 0.0858], ["Si", 0.249, 0.7488, 0.0866], ["Si", 0.5021, 0.0009, 0.0884], ["Si", 0.7499, 0.2511, 0.0851], ["Si", 0.5043, 0.4961, 0.0856], ["Si", 0.7541, 0.7469, 0.0872], ["Si", 0.1283, 0.3777, 0.0389], ["Si", 0.382, 0.1261, 0.0441], ["Si", 0.129, 0.8823, 0.0435], ["Si", 0.3717, 0.6159, 0.0417], ["Si", 0.6284, 0.3741, 0.0375], ["Si", 0.8836, 0.1348, 0.0402], ["Si", 0.6373, 0.8833, 0.0446], ["Si", 0.8865, 0.6327, 0.0415], ["Si", 0.9805, 0.2853, 0.9915], ["Si", 0.2782, 0.9833, 0.001], ["Si", 0.9873, 0.7885, 0.997], ["Si", 0.2773, 0.4711, 0.9918], ["Si", 0.483, 0.2559, 0.9934], ["Si", 0.7754, 0.9927, 0.9978], ["Si", 0.4759, 0.781, 0.0133], ["Si", 0.7736, 0.4972, 0.9978], ["O", 0.6114, 0.9821, 0.7311], ["O", 0.5169, 0.272, 0.7525], ["O", 0.7294, 0.298, 0.5921], ["O", 0.8352, 0.7422, 0.4802], ["Sc", 0.7615, 0.5102, 0.6701], ["O", 0.4857, 0.6233, 0.7611], ["Sc", 0.9644, 0.6301, 0.504], ["O", 0.8717, 0.3889, 0.9832], ["O", 0.3602, 0.4484, 0.7251], ["O", 0.0529, 0.7711, 0.9511], ["Sc", 0.1436, 0.3729, 0.8033], ["O", 0.164, 0.4042, 0.6686], ["O", 0.6158, 0.4058, 0.6772], ["O", 0.7322, 0.5919, 0.6121], ["Sc", 0.5736, 0.6309, 0.8213], ["Sc", 0.4834, 0.1277, 0.7188], ["Sc", 0.1371, 0.1601, 0.7366], ["O", 0.8731, 0.8686, 0.7219], ["Sc", 0.4022, 0.4156, 0.5399], ["O", 0.8739, 0.538, 0.5477], ["O", 0.8719, 0.8817, 0.9869], ["O", 0.7204, 0.0501, 0.9551], ["Al", 0.8772, 0.3263, 0.746], ["O", 0.0404, 0.3219, 0.7439], ["O", 0.8224, 0.1821, 0.8791], ["Sc", 0.7129, 0.4703, 0.5639], ["O", 0.8242, 0.0222, 0.6585], ["Sc", 0.0752, 0.6388, 0.8224], ["O", 0.2533, 0.9355, 0.8736], ["O", 0.0273, 0.4385, 0.4819], ["O", 0.5501, 0.7385, 0.5466], ["O", 0.5322, 0.4929, 0.5789], ["Sc", 0.5443, 0.4481, 0.7387], ["O", 0.2959, 0.7712, 0.4872], ["O", 0.8027, 0.4286, 0.8704], ["O", 0.7552, 0.9799, 0.8143], ["O", 0.4729, 0.2566, 0.5591], ["Sc", 0.2644, 0.5471, 0.6307], ["O", 0.2346, 0.2224, 0.786], ["O", 0.0773, 0.9323, 0.6108], ["O", 0.984, 0.9936, 0.4972], ["Sc", 0.0808, 0.8339, 0.8925], ["Sc", 0.7899, 0.0361, 0.7247], ["O", 0.536, 0.0072, 0.881], ["O", 0.7364, 0.5718, 0.9549], ["Sc", 0.9262, 0.6426, 0.6005], ["O", 0.7057, 0.7371, 0.7805], ["O", 0.528, 0.1376, 0.6485], ["O", 0.1301, 0.5405, 0.7667], ["O", 0.2403, 0.7557, 0.7924], ["Al", 0.7512, 0.9437, 0.6147], ["O", 0.0242, 0.2576, 0.9431], ["Sc", 0.8206, 0.2021, 0.5451], ["O", 0.2446, 0.0459, 0.956], ["O", 0.591, 0.2329, 0.8449], ["O", 0.0495, 0.1882, 0.6438], ["O", 0.0895, 0.5596, 0.6108], ["Sc", 0.9648, 0.8615, 0.6646], ["Sc", 0.8086, 0.596, 0.8969], ["O", 0.7691, 0.2805, 0.4901], ["O", 0.3003, 0.2672, 0.4853], ["O", 0.2104, 0.636, 0.6878], ["O", 0.8169, 0.2762, 0.7952], ["Sc", 0.182, 0.0768, 0.6189], ["Sc", 0.9558, 0.3133, 0.8868], ["Sc", 0.8214, 0.8056, 0.8288], ["Sc", 0.5406, 0.3119, 0.6229], ["Al", 0.7081, 0.3444, 0.831], ["O", 0.982, 0.2728, 0.5605], ["O", 0.5047, 0.1904, 0.9463], ["O", 0.3297, 0.9766, 0.6457], ["Al", 0.4768, 0.9994, 0.6222], ["O", 0.4675, 0.4722, 0.4844], ["O", 0.1181, 0.8848, 0.7008], ["O", 0.2199, 0.4083, 0.5599], ["O", 0.45, 0.9936, 0.4833], ["O", 0.0077, 0.9511, 0.8407], ["Sc", 0.2709, 0.8132, 0.6676], ["O", 0.4786, 0.8393, 0.8072], ["O", 0.6763, 0.6636, 0.6991], ["O", 0.427, 0.6263, 0.8641], ["O", 0.1206, 0.6298, 0.4521], ["O", 0.6357, 0.6203, 0.4525], ["O", 0.081, 0.4712, 0.8551], ["Sc", 0.9678, 0.912, 0.5577], ["Sc", 0.2999, 0.6182, 0.746], ["Sc", 0.0332, 0.8994, 0.7624], ["O", 0.3845, 0.8743, 0.9873], ["O", 0.2441, 0.5128, 0.9441], ["O", 0.6255, 0.4611, 0.8023], ["Sc", 0.3415, 0.7807, 0.8508], ["O", 0.3829, 0.366, 0.9864], ["Sc", 0.5549, 0.6879, 0.6047], ["O", 0.0141, 0.7394, 0.5492], ["O", 0.1263, 0.1443, 0.4557], ["O", 0.3216, 0.1727, 0.8643], ["O", 0.2123, 0.1441, 0.5591], ["Sc", 0.0638, 0.3725, 0.6124], ["O", 0.8122, 0.2244, 0.7073], ["O", 0.3772, 0.386, 0.6375], ["O", 0.9383, 0.6637, 0.6756], ["O", 0.6251, 0.1257, 0.4514], ["O", 0.3158, 0.4147, 0.8288], ["O", 0.9575, 0.072, 0.7583], ["O", 0.9561, 0.7363, 0.785], ["Sc", 0.5707, 0.0016, 0.8174], ["Sc", 0.273, 0.5207, 0.881], ["Sc", 0.8664, 0.2145, 0.6471], ["O", 0.8587, 0.8221, 0.6083], ["Sc", 0.3779, 0.1288, 0.5311], ["O", 0.4266, 0.9849, 0.5676], ["Sc", 0.8354, 0.6862, 0.7358], ["O", 0.3879, 0.8091, 0.7168], ["O", 0.3721, 0.6985, 0.6232], ["O", 0.4283, 0.0676, 0.7815], ["Sc", 0.8923, 0.1065, 0.8246], ["Sc", 0.6523, 0.1377, 0.9047], ["O", 0.701, 0.6995, 0.8633], ["O", 0.8072, 0.033, 0.5704], ["O", 0.2955, 0.1876, 0.6998], ["O", 0.0467, 0.2183, 0.8406], ["Al", 0.3061, 0.344, 0.6864], ["Sc", 0.1798, 0.0861, 0.8351], ["Sc", 0.0521, 0.5147, 0.7034], ["Sc", 0.1295, 0.295, 0.5221], ["Sc", 0.3728, 0.0643, 0.9094], ["Sc", 0.3362, 0.9065, 0.7682], ["O", 0.189, 0.6919, 0.8722], ["O", 0.9094, 0.4044, 0.6464], ["O", 0.6005, 0.8902, 0.6237], ["O", 0.944, 0.7121, 0.8698], ["Sc", 0.4129, 0.2589, 0.8135], ["O", 0.8601, 0.4877, 0.731], ["Sc", 0.4281, 0.8443, 0.524], ["Sc", 0.574, 0.7769, 0.7353], ["O", 0.1829, 0.0032, 0.7746]]}, "structure_after_r2scan": {"lattice_angstrom": [[10.88, 0.0, 0.0], [0.0, 10.88, 0.0], [0.0, 0.0, 30.991]], "sites_fractional": [["Si", 0.0161, 0.0278, 0.4478], ["Si", 0.2355, 0.2288, 0.4379], ["Si", 0.0399, 0.5007, 0.435], ["Si", 0.2282, 0.7276, 0.4424], ["Si", 0.517, 0.0225, 0.4377], ["Si", 0.7231, 0.2312, 0.4401], ["Si", 0.5275, 0.5181, 0.4441], ["Si", 0.7411, 0.7214, 0.4393], ["Si", 0.1405, 0.3682, 0.3906], ["Si", 0.3752, 0.1218, 0.3937], ["Si", 0.122, 0.8792, 0.4016], ["Si", 0.3764, 0.6224, 0.3999], ["Si", 0.6226, 0.3762, 0.3967], ["Si", 0.875, 0.1256, 0.3996], ["Si", 0.6295, 0.8713, 0.3986], ["Si", 0.8802, 0.6112, 0.3954], ["Si", 0.9972, 0.2474, 0.3518], ["Si", 0.2457, 0.9953, 0.3522], ["Si", 0.0006, 0.7516, 0.3536], ["Si", 0.2592, 0.504, 0.3504], ["Si", 0.4986, 0.2528, 0.3513], ["Si", 0.752, 0.9996, 0.3531], ["Si", 0.4994, 0.75, 0.3534], ["Si", 0.7495, 0.4956, 0.351], ["Si", 0.125, 0.125, 0.3072], ["Si", 0.375, 0.375, 0.3072], ["Si", 0.125, 0.625, 0.3072], ["Si", 0.375, 0.875, 0.3072], ["Si", 0.625, 0.125, 0.3072], ["Si", 0.875, 0.375, 0.3072], ["Si", 0.625, 0.625, 0.3072], ["Si", 0.875, 0.875, 0.3072], ["Si", 0.0, 0.0, 0.2633], ["Si", 0.25, 0.25, 0.2633], ["Si", 0.0, 0.5, 0.2633], ["Si", 0.25, 0.75, 0.2633], ["Si", 0.5, 0.0, 0.2633], ["Si", 0.75, 0.25, 0.2633], ["Si", 0.5, 0.5, 0.2633], ["Si", 0.75, 0.75, 0.2633], ["Si", 0.125, 0.375, 0.2194], ["Si", 0.375, 0.125, 0.2194], ["Si", 0.125, 0.875, 0.2194], ["Si", 0.375, 0.625, 0.2194], ["Si", 0.625, 0.375, 0.2194], ["Si", 0.875, 0.125, 0.2194], ["Si", 0.625, 0.875, 0.2194], ["Si", 0.875, 0.625, 0.2194], ["Si", 0.0, 0.25, 0.1755], ["Si", 0.25, 0.0, 0.1755], ["Si", 0.0, 0.75, 0.1755], ["Si", 0.25, 0.5, 0.1755], ["Si", 0.5, 0.25, 0.1755], ["Si", 0.75, 0.0, 0.1755], ["Si", 0.5, 0.75, 0.1755], ["Si", 0.75, 0.5, 0.1755], ["Si", 0.125, 0.125, 0.1316], ["Si", 0.375, 0.375, 0.1316], ["Si", 0.125, 0.625, 0.1316], ["Si", 0.375, 0.875, 0.1316], ["Si", 0.625, 0.125, 0.1316], ["Si", 0.875, 0.375, 0.1316], ["Si", 0.625, 0.625, 0.1316], ["Si", 0.875, 0.875, 0.1316], ["Si", 0.9974, 0.0073, 0.0869], ["Si", 0.2452, 0.2523, 0.0863], ["Si", 0.002, 0.5019, 0.0857], ["Si", 0.2463, 0.7502, 0.0869], ["Si", 0.4988, 0.0032, 0.0888], ["Si", 0.747, 0.2523, 0.0852], ["Si", 0.5009, 0.4969, 0.0856], ["Si", 0.7518, 0.7481, 0.0878], ["Si", 0.1206, 0.3743, 0.0385], ["Si", 0.3755, 0.1261, 0.0449], ["Si", 0.1207, 0.8788, 0.0442], ["Si", 0.3644, 0.6131, 0.0416], ["Si", 0.621, 0.3719, 0.0377], ["Si", 0.876, 0.1333, 0.0397], ["Si", 0.6321, 0.8825, 0.0457], ["Si", 0.8792, 0.631, 0.0418], ["Si", 0.9703, 0.2823, 0.9914], ["Si", 0.2682, 0.9835, 0.0036], ["Si", 0.9769, 0.786, 0.998], ["Si", 0.2663, 0.4692, 0.9923], ["Si", 0.4721, 0.2557, 0.9942], ["Si", 0.7652, 0.9907, 0.9982], ["Si", 0.4651, 0.7841, 0.017], ["Si", 0.765, 0.495, 0.9991], ["O", 0.5765, 0.9742, 0.7319], ["O", 0.4812, 0.263, 0.7519], ["O", 0.686, 0.3059, 0.5857], ["O", 0.8193, 0.7554, 0.4821], ["Sc", 0.7241, 0.4993, 0.6677], ["O", 0.4483, 0.6168, 0.7598], ["Sc", 0.9338, 0.621, 0.5031], ["O", 0.8644, 0.3892, 0.9836], ["O", 0.3209, 0.4361, 0.7273], ["O", 0.0381, 0.765, 0.9513], ["Sc", 0.1051, 0.363, 0.8025], ["O", 0.1281, 0.3935, 0.6684], ["O", 0.58, 0.3968, 0.6771], ["O", 0.6918, 0.5791, 0.6098], ["Sc", 0.5363, 0.6223, 0.8201], ["Sc", 0.4468, 0.1196, 0.7182], ["Sc", 0.1013, 0.1493, 0.7362], ["O", 0.8356, 0.8579, 0.7189], ["Sc", 0.3705, 0.4072, 0.5367], ["O", 0.8284, 0.5336, 0.5438], ["O", 0.8637, 0.8814, 0.9875], ["O", 0.704, 0.0415, 0.9553], ["Al", 0.8417, 0.3178, 0.7451], ["O", 0.0042, 0.3089, 0.7441], ["O", 0.7924, 0.175, 0.8793], ["Sc", 0.6576, 0.4748, 0.5556], ["O", 0.7865, 0.0124, 0.6563], ["Sc", 0.0392, 0.6317, 0.8212], ["O", 0.2222, 0.9271, 0.8745], ["O", 0.0123, 0.4377, 0.482], ["O", 0.5301, 0.7253, 0.5482], ["O", 0.4825, 0.487, 0.5817], ["Sc", 0.5067, 0.4397, 0.738], ["O", 0.2873, 0.7672, 0.488], ["O", 0.7666, 0.4191, 0.8697], ["O", 0.72, 0.9706, 0.8165], ["O", 0.435, 0.2507, 0.5592], ["Sc", 0.2308, 0.5331, 0.6276], ["O", 0.1981, 0.2118, 0.786], ["O", 0.027, 0.9289, 0.6053], ["O", 0.9686, 0.99, 0.4954], ["Sc", 0.0479, 0.8276, 0.8922], ["Sc", 0.7539, 0.0257, 0.7232], ["O", 0.5057, 0.9981, 0.8824], ["O", 0.7228, 0.5678, 0.9561], ["Sc", 0.8837, 0.6306, 0.5979], ["O", 0.669, 0.7284, 0.7792], ["O", 0.4888, 0.1305, 0.6479], ["O", 0.091, 0.5321, 0.7658], ["O", 0.2047, 0.7464, 0.7917], ["Al", 0.7112, 0.9372, 0.6117], ["O", 0.0053, 0.2518, 0.9419], ["Sc", 0.786, 0.2037, 0.5441], ["O", 0.2288, 0.0433, 0.9586], ["O", 0.5587, 0.2183, 0.8433], ["O", 0.016, 0.1776, 0.6436], ["O", 0.0479, 0.5484, 0.6128], ["Sc", 0.9223, 0.853, 0.6602], ["Sc", 0.7772, 0.5871, 0.8959], ["O", 0.7638, 0.2805, 0.4874], ["O", 0.2821, 0.2791, 0.4862], ["O", 0.1753, 0.6265, 0.6875], ["O", 0.7819, 0.2676, 0.7944], ["Sc", 0.1407, 0.064, 0.6145], ["Sc", 0.9242, 0.306, 0.8868], ["Sc", 0.7823, 0.7958, 0.8279], ["Sc", 0.5037, 0.3085, 0.6213], ["Al", 0.6724, 0.3346, 0.83], ["O", 0.9518, 0.2653, 0.5604], ["O", 0.4893, 0.1892, 0.9469], ["O", 0.2876, 0.9663, 0.6412], ["Al", 0.4381, 0.9931, 0.6212], ["O", 0.4977, 0.4623, 0.492], ["O", 0.0775, 0.8763, 0.6962], ["O", 0.1892, 0.4028, 0.5617], ["O", 0.4427, 0.9927, 0.4826], ["O", 0.9781, 0.9521, 0.8442], ["Sc", 0.2368, 0.8021, 0.6663], ["O", 0.4434, 0.8326, 0.8079], ["O", 0.638, 0.6557, 0.6973], ["O", 0.3901, 0.6163, 0.8625], ["O", 0.1144, 0.627, 0.4533], ["O", 0.6309, 0.6255, 0.4537], ["O", 0.0427, 0.4643, 0.8546], ["Sc", 0.9225, 0.8985, 0.5518], ["Sc", 0.2606, 0.6061, 0.7459], ["Sc", 0.9982, 0.887, 0.7571], ["O", 0.3762, 0.8758, 0.9901], ["O", 0.2263, 0.5089, 0.9446], ["O", 0.5864, 0.4507, 0.802], ["Sc", 0.306, 0.7718, 0.8503], ["O", 0.3754, 0.3681, 0.9862], ["Sc", 0.5204, 0.6779, 0.6068], ["O", 0.9807, 0.7254, 0.55], ["O", 0.1185, 0.1432, 0.4575], ["O", 0.2886, 0.1634, 0.8635], ["O", 0.1826, 0.1384, 0.5567], ["Sc", 0.028, 0.3618, 0.6123], ["O", 0.7791, 0.2125, 0.7068], ["O", 0.3424, 0.377, 0.6401], ["O", 0.8977, 0.6547, 0.6733], ["O", 0.6204, 0.1243, 0.4517], ["O", 0.2771, 0.4055, 0.8284], ["O", 0.9201, 0.0576, 0.7579], ["O", 0.9187, 0.7308, 0.7838], ["Sc", 0.5356, 0.999, 0.8183], ["Sc", 0.2367, 0.5123, 0.8806], ["Sc", 0.835, 0.2017, 0.6471], ["O", 0.8135, 0.8116, 0.6048], ["Sc", 0.3488, 0.1212, 0.5292], ["O", 0.3996, 0.9791, 0.5656], ["Sc", 0.7971, 0.676, 0.7341], ["O", 0.3531, 0.8093, 0.7156], ["O", 0.336, 0.6872, 0.624], ["O", 0.3915, 0.06, 0.7817], ["Sc", 0.8594, 0.0975, 0.8246], ["Sc", 0.6259, 0.1265, 0.9057], ["O", 0.6651, 0.6876, 0.8623], ["O", 0.768, 0.0298, 0.5682], ["O", 0.2609, 0.1773, 0.7012], ["O", 0.013, 0.2121, 0.84], ["Al", 0.2682, 0.3337, 0.6876], ["Sc", 0.1439, 0.0764, 0.835], ["Sc", 0.0158, 0.5114, 0.6993], ["Sc", 0.0991, 0.2892, 0.5219], ["Sc", 0.3431, 0.0565, 0.9087], ["Sc", 0.302, 0.8984, 0.7684], ["O", 0.1531, 0.6831, 0.8709], ["O", 0.8724, 0.3912, 0.6461], ["O", 0.5617, 0.8842, 0.624], ["O", 0.9089, 0.7064, 0.869], ["Sc", 0.3757, 0.2504, 0.8125], ["O", 0.8234, 0.4787, 0.7294], ["Sc", 0.4214, 0.841, 0.5221], ["Sc", 0.538, 0.7707, 0.7338], ["O", 0.1457, 0.9915, 0.7735]]}, "definitions": "The barrier for holes is the channel's valence edge less the insulator's, and that for electrons is the insulator's conduction edge less the channel's. By our own rule, the glass's valence edge passes over one filled level for every 20 anions, which in oxides usually puts it 0.2 to 0.7 eV under the highest, and with nitrogen can put it further. Its conduction edge passes over up to as many empty levels that are spread over fewer than ten atoms.", "run_times": ["r²SCAN and HSE06 on the channel's crystal in our DFT code (8 atoms): 26 s on 16 vCPUs (Intel Xeon).", "melt, quench and vibrations of the glass with PET-MAD, 6 runs (105 atoms): 1,690 to 1,758 s each on 4 vCPUs (AMD EPYC).", "r²SCAN relaxation of the glass in our DFT code, 6 runs (105 atoms): 90 to 302 s each on 16 vCPUs (AMD EPYC, Intel Xeon).", "levels of the glass in our DFT code, once with HSE06 and twice with dielectric-dependent PBE0, 6 runs (105 atoms): 228 to 776 s each on 16 vCPUs (AMD EPYC, Intel Xeon).", "melt and quench of the insulator on the channel with PET-MAD, 10 runs (224 atoms): 594 to 1,615 s each on 16 vCPUs (AMD EPYC, Intel Xeon).", "r²SCAN relaxation of the stack in our DFT code, 10 runs (224 atoms): 100 to 568 s each on 16 vCPUs (AMD EPYC, Intel Xeon)."]}